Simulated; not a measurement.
{"formula": "PbSnTe2", "space_group": "P4/mmm", "property": "phonon-limited carrier mobility", "of": {"carriers": "electrons"}, "method": {"name": "An attempt at the Boltzmann equation with all phonons and electron–phonon matrix elements in PBEsol at the structure given", "program": "ABINIT 10.8.3"}, "notes": ["The remaining notes are on the crystal's structure and ground state.", "Without spin–orbit coupling, the gap in r²SCAN+rVV10 of a compound of Pb, Bi or Po can be far wider than the real one, as it is in PbTe and Bi₂Te₃.", "With spin–orbit coupling a gap in r²SCAN+rVV10 is usually too narrow, so it needn't be nearer the real one than the gap without."], "caution": "Some of these results are doubtful; see the notes after them.", "structure": {"cell": {"a": 4.537, "c": 6.414}, "sites": [["Pb", "1a", 0, 0, 0], ["Sn", "1d", 0.5, 0.5, 0.5], ["Te", "1b", 0, 0, 0.5], ["Te", "1c", 0.5, 0.5, 0]], "relaxed_in": "r²SCAN+rVV10", "starting_structure": "an ordered model of a disordered alloy, made by putting other elements into a structure from the Materials Project or the Crystallography Open Database and relaxing it with the learned potential PET-OMat"}, "values": {"drift_mobility_300K_cm2_per_V_s": null}, "ground_state": {"method": "r²SCAN+rVV10", "program": "our DFT code", "energy_above_hull_meV_per_atom": 8, "magnetic_order": "none"}, "notes_on_the_results": {"notes": ["No value is given, since we calculate the scattering in PBEsol, in which this crystal's valence and conduction bands overlap or lie under 0.1 eV apart, or else meet once spin–orbit coupling is added."], "on_the_method": {"known_error": "It leaves out defects, dopants, polarons and two-phonon scattering, and our tests, in which ten mobilities came out 0.7 to 3.2 times those measured, had no run that failed a check, as this one did."}}, "run_times": {"this_property": ["ABINIT, PBEsol search for band valleys with its ground state (4 atoms): 58 s on 32 vCPUs (AMD EPYC)."]}}